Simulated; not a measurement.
{"formula": "SrIrSi", "space_group": "Cmce", "property": "electric field gradients and quadrupole couplings", "method": {"name": "r²SCAN", "program": "dft", "known_error": "These runs use's own PAW data, which differ from the ground state's."}, "notes": ["The gradients are for atoms at rest. Vzz is the tensor's principal value of largest size. A coupling is the size of eQVzz/h, for the isotope's tabulated quadrupole moment Q (Stone, IAEA, INDC(NDS)-0833, 2021).", "Spin–orbit coupling is left out, which can move the gradients at and beside Ir. In our tests it moved some heavy elements' by next to nothing, and Bi's in Bi₂Se₃ by over half."], "caution": "Some of these results are doubtful; see the notes after them.", "values": {"sites": {"Sr": {"Vzz_1e21_V_per_m2": -4.41, "asymmetry": 0.44, "isotope": "87Sr", "quadrupole_coupling_size_MHz": 32.5, "highest_NQR_line_MHz": 5.34}, "Ir": {"Vzz_1e21_V_per_m2": 29.2, "asymmetry": 0.87, "Vzz_axis": "along a", "isotope": "191Ir", "quadrupole_coupling_size_MHz": 576, "highest_NQR_line_MHz": 322}, "Si": {"Vzz_1e21_V_per_m2": -7.35, "asymmetry": 0.98}}}, "structure": {"cell": {"a": 9.616, "b": 7.778, "c": 7.775}, "sites": [["Sr", "8d", 0.1902, 0, 0], ["Ir", "8f", 0, 0.1287, 0.3709], ["Si", "8f", 0, 0.1668, 0.6663]], "relaxed_in": "r²SCAN", "starting_structure": "a calculated one from the Alexandria database"}, "ground_state": {"method": "r²SCAN", "program": "dft", "energy_above_hull_meV_per_atom": 0, "magnetic_order": "none"}, "notes_on_the_results": {"notes": ["By Löwdin's projections in the DFT code, Ir's d orbitals hold 8.20 electrons, and dxy + dx²−y² − (dxz + dyz)/2 − dz² is −0.24, with z along the axis of Vzz. These counts move charge from anions to cations, so they compare only between sites with like neighbours, and to about 0.03 electron. A positive imbalance makes Vzz more positive, but uneven p orbitals, which aren't counted, often outweigh it.", "The gradient at Ir is less sure than the known error says.", "At Sr and Si, a coarser mesh of k-points may change the gradient by up to a quarter, or by 0.04 × 10²¹ V/m² where it is small.", "Where the asymmetry is near 1, Vzz's sign and axis say little.", "The remaining notes are on the crystal's structure and ground state.", "The crystal's relaxation moved far from the starting structure.", "The crystal's relaxation began in space group P2_1/c with 12 atoms in the primitive cell, and ended within 0.03 Å of the higher symmetry of space group Cmce."]}, "run_times": {"this_property": ["r²SCAN single point with electric field gradients (12 atoms, 616 k-points): 3.9 min on 4 vCPUs (Intel Xeon).", "r²SCAN single point with electric field gradients on a coarser k-mesh as a check (12 atoms, 300 k-points): 60 s on 4 vCPUs (Intel Xeon).", "r²SCAN single point (12 atoms, 300 k-points): 15 s on 16 vCPUs (AMD EPYC).", "Together these used 24 vCPU-minutes."]}}